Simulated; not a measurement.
{"formula": "NiAs2O", "space_group": "C2/m", "property": "Bader charges", "method": {"name": "r²SCAN, with Bader's analysis of the density", "program": "our DFT code", "known_error": "In our tests on over 100 crystals, our DFT code's and VASP's mean charges of an element differed by 0.01 e in the median, and by about 0.3 e at most, in perchlorates, where our DFT code's match a calculation with all the electrons."}, "notes": ["Sites are numbered by element in the order of the structure's list, and are given only where an element's atoms differ by 0.05 e or more.", "A Bader charge is not an oxidation state: in a salt it's usually smaller, and in an alloy it also counts how the atoms share the space.", "Our own script averages the atoms' charges, and gives any maximum of the density on a bond between two like atoms of a non-metal or metalloid to those atoms.", "Electrons between the atoms, as in an electride, count as an atom's unless the density has a maximum there.", "The remaining notes are on the crystal's structure and ground state.", "r²SCAN can give a metal moments that are too large, or that the real one lacks, and can choose the wrong order."], "caution": "The crystal's structure or ground state is in some doubt; see the notes after the results.", "structure": {"cell": {"a": 11.373, "b": 3.632, "c": 7.225, "beta": 115.98}, "sites": [["Ni", "4i", 0.1757, 0, 0.0549], ["As", "4i", 0.0407, 0, 0.2283], ["As", "4i", 0.3971, 0, 0.5194], ["O", "4i", 0.2856, 0, 0.9145]], "relaxed_in": "r²SCAN", "starting_structure": "a calculated one from the Open Quantum Materials Database"}, "values": {"mean_charges_e": {"Ni": 0.96, "As": 0.03, "O": -1.03}, "charges_of_unlike_sites_e": {"As1": 0.0, "As2": 0.07}, "mean_basin_volumes_Å3": {"Ni": 10.2, "As": 22.1, "O": 12.7}}, "ground_state": {"method": "r²SCAN", "program": "our DFT code", "energy_above_hull_meV_per_atom": 333, "magnetic_order": "ferromagnetic", "kind_of_order_is_decided_in_this_method": false}, "notes_on_the_results": {"notes": ["The remaining notes are on the crystal's structure and ground state.", "The crystal's relaxation began in space group P4/nmm with 8 atoms in the primitive cell, and didn't keep that symmetry.", "The magnetic order is undecided, since the lowest states are too close to rank with confidence."]}, "run_times": {"this_property": ["Our DFT code, r²SCAN single point with Bader charges (8 atoms, 768 k-points, spin-polarised): 6.2 min on 4 vCPUs (Intel Xeon)."]}}